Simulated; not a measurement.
{"formula": "PbTe", "space_group": "Fm-3m", "property": "relaxed structure and ground state", "method": {"name": "OFR2", "program": "VASP 6.6.1", "in_general": "The crystal is relaxed with density functional theory in VASP, a plane-wave PAW code, using OFR2, a meta-GGA functional that takes the density's Laplacian in place of the orbitals' kinetic energy, with spin. DFT starts from a learned potential's guess (PET-MAD or PET-OMat) where that lies near the starting structure, and from the starting structure too where the guess goes far. A few collinear magnetic orders are tried wherever a moment survives, and the relaxation keeps the starting symmetry unless such an order lowers it. All this is at 0 K, for perfectly ordered crystals, without zero-point energy, spin–orbit coupling, a Hubbard U or long-range dispersion forces. VASP gives the energies, forces and stresses, and our own optimiser moves the atoms and the cell, with the stress corrected for the finite cutoff. In our tests 14 of 17 magnets with up to four atoms gave a result, for 4 to 38 core-hours each, and most larger ones hadn't after three hours on 16 CPUs. Its stress missed its energy's slope by enough to move the volumes of elemental H, Mn and Fe by 4 to 5%, and its forces on Zr were noisy by up to 0.08 eV/Å. Two elements that it doesn't take here converged in it to energies that seem too low by over 0.1 eV per atom, and a compound could do the same.", "caveats": ["Spin–orbit coupling, which is left out, may narrow or close this gap. In our tests on 186 insulators with lead, pooled over methods from PBE and r²SCAN to hybrids and G₀W₀, it took 0.3 eV off the gap in the median, and up to 1.4.", "In our tests this functional took one or more elements, which it isn't run on, to energies that seem too low by over 0.1 eV per atom. A compound could do the same."]}, "values": {"volume_Å3_per_atom": 33.65, "density_g_per_cm3": 8.26, "formation_energy_eV_per_atom": -0.458, "band_gap_eV": 0.91, "least_direct_gap_eV": 0.91, "magnetic_order": "none"}, "structure": {"cell": {"a": 6.457}, "sites": [["Pb", "4a", 0, 0, 0], ["Te", "4b", 0.5, 0.5, 0.5]], "relaxed_in": "OFR2", "starting_structure": "a measured one from the Crystallography Open Database", "before_relaxation": {"space_group": "Fm-3m", "cell": {"a": 6.454}, "sites": [["Pb", "4a", 0, 0, 0], ["Te", "4b", 0.5, 0.5, 0.5]]}}, "measured": ["Measured at 298 K: a = 6.454 Å (Noda et al., Acta Crystallographica C, 1987; COD 9011358). The relaxed volume is 0.1% larger."], "notes_on_the_results": {"notes": ["Relaxed PbTe: space group Fm-3m, 2 atoms in the primitive cell, 33.65 Å³ per atom, 8.26 g/cm³", "Neighbours: Pb has 6 Te at 3.23 Å [PbTe₆ octahedron]. Te has 6 Pb at 3.23 Å.", "Formation energy: −0.458 eV per atom, from fcc Pb (space group Fm-3m) and trigonal Te (space group P3_121).", "Magnetism: no moments survive from a start with parallel spins.", "Band gap (OFR2): 0.91 eV, direct, at L. Spin–orbit coupling, which is left out, may narrow or close this gap. In our tests on 186 insulators with lead, pooled over methods from PBE and r²SCAN to hybrids and G₀W₀, it took 0.3 eV off the gap in the median, and up to 1.4."]}, "run_times": {"this_calculation": ["VASP, OFR2 single point, 2 runs (2 atoms): 38 s (4×4×4 k-mesh, spin-polarised, light settings) and 42 s (7×7×7 k-mesh) on 4 vCPUs (AMD EPYC).", "The learned potential PET-OMat, finite-difference Hessian to precondition DFT's relaxation (2 atoms): 13 s on 4 vCPUs (AMD EPYC).", "VASP, OFR2 relaxation (2 atoms, 5×5×5 k-mesh, 4 steps): 1.8 min on 4 vCPUs (AMD EPYC).", "VASP, OFR2 single point with band energies (2 atoms, 5×5×5 k-mesh, bands at 61 k-points): 69 s on 4 vCPUs (AMD EPYC).", "Together these used 18 vCPU-minutes."]}}